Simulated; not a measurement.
{"formula": "La5AuS4", "space_group": "C2/m", "property": "band gap", "method": {"name": "HSE06, without phonons or spin–orbit coupling", "program": "dft", "known_error": "In our tests HSE06 closed several narrow gaps, of up to 0.3 eV, and an optical one of 0.75 eV. A zero can also be false where the real crystal has a lower symmetry."}, "notes": ["The calculation keeps the crystal's symmetry, so it could miss a gap that needs orbitals or charges to order, or atoms to pair."], "values": {"band_gap_eV": 0.0, "band_gap_with_spin_orbit_eV": null}, "structure": {"cell": {"a": 14.041, "b": 4.162, "c": 10.331, "beta": 119.75}, "sites": [["La", "2a", 0, 0, 0], ["La", "4i", 0.2028, 0, 0.809], ["La", "4i", 0.3944, 0, 0.6034], ["Au", "2c", 0, 0, 0.5], ["S", "4i", 0.2018, 0, 0.2953], ["S", "4i", 0.4021, 0, 0.1001]], "relaxed_in": "r²SCAN+rVV10", "starting_structure": "a calculated one from the Alexandria database"}, "ground_state": {"method": "r²SCAN+rVV10", "program": "dft", "energy_above_hull_meV_per_atom": 47, "band_gap_eV": 0.0, "band_gap_with_spin_orbit_eV": 0.0, "magnetic_order": "none"}, "notes_on_the_results": {"notes": ["HSE06 with spin–orbit coupling wasn't run, since so plain a metal would have no gap with it either."]}, "run_times": {"this_property": ["HSE06 single point with band energies (10 atoms, 81 k-points, bands at 14 k-points): 39 s on 16 vCPUs (AMD EPYC)."]}}